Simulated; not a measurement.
{"formula": "SrCu2Al3", "space_group": "Cmcm", "property": "orbital make-up of the electronic states", "method": {"name": "r²SCAN, with Löwdin's projections of the states", "program": "our DFT code", "known_error": "In our tests on 61 crystals, our DFT code and VASP agreed within 0.05 eV on a centre and 1 point on a share nine times in ten, but another choice of orbitals often changes a share by 10 to 60% of itself, and typically moves a centre by 0.1 eV, or by 0.3 for an early metal's d and 0.7 for a metal's p."}, "notes": ["Our DFT code projects the states on free atoms' orbitals, made orthogonal by Löwdin's method, and our own script averages over energy, so counts and shares are approximate.", "A shell's centre is the mean energy of the middle 80% of its filled states, over all its element's atoms, and its marks are the means around their 10% and 90% points. Its count includes its share of the bonds, so a formally empty shell has one too.", "Energies are from the Fermi level, and states are counted down to −12 eV, or −17 for Al 3p. A shell may have gaps between its marks, so its centre is a mean and needn't be a level. Weight in a distant band can pull a mark far out, and the centre too.", "Densities of states are of both spins, and are converged to about 5%, except beside narrow peaks and in dips. Those at the Fermi level are averaged over about 0.1 eV, so beside a steep edge they take in its tail.", "The rest of the states lies in shells that aren't named, such as most elements' outer s, or in no orbital, as between the atoms. Most metals' empty p shells aren't projected on, so their neighbours' counts and shares take in part of that weight.", "The empty d shell of Sr is projected on for the shares, and not for the counts.", "The d shell of Sr is wide enough to take in part of the neighbours' states, so its weight at the Fermi level can be too high."], "structure": {"cell": {"a": 10.52, "b": 8.108, "c": 5.146}, "sites": [["Sr", "4c", 0, 0.1599, 0.25], ["Cu", "8e", 0.2983, 0, 0], ["Al", "4c", 0, 0.5696, 0.25], ["Al", "8g", 0.1978, 0.7732, 0.25]], "relaxed_in": "r²SCAN", "starting_structure": "a calculated one from the Open Quantum Materials Database"}, "values": {"filled_shells": {"Cu 3d": {"electrons_per_atom": 9.7, "centre_eV": -3.84, "lower_mark_eV": -4.8, "upper_mark_eV": -2.8}, "Al 3p": {"electrons_per_atom": 2.7, "centre_eV": -3.1, "lower_mark_eV": -6.9, "upper_mark_eV": -0.7}}, "states_at_the_fermi_level_per_eV_per_atom": 0.19, "mean_states_per_eV_per_atom_in_ranges_from_the_fermi_level": {"−1.5 to 0 eV": 0.36, "−0.3 to 0 eV": 0.2, "0 to 0.3 eV": 0.18, "0 to 1.5 eV": 0.3}, "shares_at_the_fermi_level_percent": {"Al 3p": 50, "Sr 4d": 27, "Cu 3d": 9, "the rest": 14}, "states_at_the_fermi_level_per_eV_per_atom_of_its_element": {"Sr 4d": 0.31, "Cu 3d": 0.052, "Al 3p": 0.19}}, "ground_state": {"method": "r²SCAN", "program": "our DFT code", "energy_above_hull_meV_per_atom": 0, "magnetic_order": "none"}, "notes_on_the_results": {"notes": ["Within 1.5 eV of the Fermi level the density of states, per eV and atom and averaged over about 0.1 eV, is highest (0.51) at +1.05 eV. Within 1.5 eV of the Fermi level it is lowest (0.17) at +0.75 eV."]}, "run_times": {"this_property": ["Our DFT code, r²SCAN single point with density of states, 2 runs (12 atoms, 252 k-points, 1,300-point k-mesh for the density of states): 21 to 26 s each on 16 vCPUs (AMD EPYC).", "Of these, the runs added for the analysis of the shells (methods run: r²SCAN) used 5.6 vCPU-minutes.", "Of these, the runs added for the analysis of the Fermi level (methods run: r²SCAN) used 6.9 vCPU-minutes.", "A calculation may also rest on runs that weren't added for it."]}}